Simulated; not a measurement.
{"formula": "Gd5V2O12", "space_group": "C2", "property": "magnetic ordering temperature, exchange couplings and magnons", "method": {"name": "r²SCAN+U (U = 1 eV on V) fit to collinear orders' energies, with a classical Monte Carlo", "program": "The DFT code and UppASD 6.0.2", "known_error": "On oxides and fluorides with a U it was mostly too low, and came within a quarter of the measured ordering temperature for 7 of 9 in our first test but only 1 of 11 in a second, where it gave 0.1 to 2 times the measured one, and it was far too high for a ferromagnetic iodide."}, "notes": ["These values belong to the calculated collinear order, which may well not be the real one, and another order would have others.", "The couplings are from the energies of collinear orders, with the relaxed crystal held. 23 runs were made, in cells of up to 38 atoms. The k-meshes have 18 to 36 points.", "The model leaves out anisotropy, which can hold a collinear order against a small gain.", "The Curie–Weiss temperature is much rougher than an ordering temperature, and can have the wrong sign where couplings compete.", "A coupling's neighbours are the number of such pairs that an atom of its first site has, on average.", "With a U the couplings and magnons may still be too strong. Classical spins order too low, which can hide that in the temperature.", "An element's sites are numbered as they come in the structure.", "The remaining notes are on the crystal's structure and ground state.", "In our tests on oxides, the gap in r²SCAN with a U missed measured ones by 0.5 eV on average, and was about as often too wide as too narrow.", "r²SCAN+U can choose the wrong magnetic order, or give one to a crystal that really has none."], "caution": "Some of these results are doubtful; see the notes after them.", "structure": {"cell": {"a": 12.257, "b": 5.861, "c": 7.372, "beta": 107.47}, "sites": [["Gd", "2a", 0, 0, 0], ["Gd", "4c", 0.1906, 0.5014, 0.3321], ["Gd", "4c", 0.1925, 0.5026, 0.8575], ["V", "2b", 0, 0.2664, 0.5], ["V", "2b", 0, 0.793, 0.5], ["O", "4c", 0.0003, 0.5059, 0.3245], ["O", "4c", 0.0011, 0.9885, 0.6803], ["O", "4c", 0.1535, 0.251, 0.0773], ["O", "4c", 0.1544, 0.7509, 0.078], ["O", "4c", 0.1563, 0.7408, 0.577], ["O", "4c", 0.1563, 0.2549, 0.5768]], "relaxed_in": "r²SCAN+U (U = 1 eV on V)", "starting_structure": "a guess, made by putting other elements into another crystal's structure, and relaxing or resizing it with learned potentials"}, "values": {"curie_temperature_K": null, "mean_field_temperature_K": null, "curie_weiss_temperature_K": -16, "model_keeps_the_order": false, "magnon_bandwidth_meV": null, "mean_spins_with_what_they_induce_μB": {"Gd1": 7.0, "Gd2": 7.0, "Gd3": 7.0, "V1": 1.0}, "chief_couplings": [{"pair": "Gd2–V1", "distance_Å": 3.26, "neighbours": 1, "spins": "parallel", "J_meV": -0.54}, {"pair": "Gd2–V1", "distance_Å": 3.94, "neighbours": 1, "spins": "parallel", "J_meV": 0.44}, {"pair": "Gd3–V1", "distance_Å": 3.27, "neighbours": 1, "spins": "opposed", "J_meV": -0.56}, {"pair": "Gd2–Gd3", "distance_Å": 3.51, "neighbours": 1, "spins": "opposed", "J_meV": -0.71}, {"pair": "Gd2–Gd3", "distance_Å": 3.71, "neighbours": 1, "spins": "opposed", "J_meV": -0.81}, {"pair": "Gd2–Gd3", "distance_Å": 3.71, "neighbours": 1, "spins": "opposed", "J_meV": -0.56}, {"pair": "Gd2–Gd3", "distance_Å": 3.87, "neighbours": 1, "spins": "opposed", "J_meV": -0.34}, {"pair": "Gd1–Gd3", "distance_Å": 3.6, "neighbours": 2, "spins": "opposed", "J_meV": -1.25}, {"pair": "Gd3–Gd3", "distance_Å": 3.63, "neighbours": 2, "spins": "parallel", "J_meV": -1.0}, {"pair": "Gd2–Gd2", "distance_Å": 3.83, "neighbours": 2, "spins": "parallel", "J_meV": -0.34}, {"pair": "Gd1–V1", "distance_Å": 4.0, "neighbours": 2, "spins": "parallel", "J_meV": 0.5}, {"pair": "Gd1–Gd2", "distance_Å": 4.08, "neighbours": 2, "spins": "parallel", "J_meV": -0.17}]}, "ground_state": {"method": "r²SCAN+U", "program": "dft", "energy_above_hull_meV_per_atom": 8, "magnetic_order": "ferrimagnetic", "kind_of_order_is_decided_in_this_method": false}, "notes_on_the_results": {"notes": ["They are fitted to E = −Σ J e·e over pairs of unit vectors, so a positive J favours parallel spins. There are 16 couplings, out to 4.5 Å, which take in those of longer bonds. Of the couplings, 4 are too small to tell from none, and taken as none. The fit misses the energies by 0.07 meV per spin, where those energies span 3.1 meV per spin. So large a misfit could hide weak couplings that matter, so the results are rough. One of the orders lies 0.23 meV per spin below the calculated order.", "All of one atom's couplings add up to: Gd1 +3.18, Gd2 +1.48, Gd3 +2.24, V1 +1.92 meV. In such a sum each counts as positive where it favours this order. In the model, parallel spins lie 2.8 meV per spin above this order, with the structure held.", "Cooled in UppASD, the model ends in a spiral or canted state, 0.40 meV per spin below this order. That gain is 27.6% of the cooled state's energy. In that state the Gd2–V1 pairs at 3.26 Å that are parallel in this order have a mean cosine of −0.80, and the Gd3–Gd3 pairs at 3.63 Å that are parallel in this order have a mean cosine of −0.55.", "In a classical Monte Carlo (UppASD) the cooled state orders at 4.9 K, against 12 K in mean field. Since that state isn't the collinear order that was calculated, neither of its temperatures is given as a value. In a ferrimagnet the Curie–Weiss temperature describes only the susceptibility far above the transition, and says little about the transition itself.", "With the same couplings, quantum spins that all had one S would have mean-field and Curie–Weiss temperatures (S + 1)/S times as large as these classical ones. But the model's moments differ in size, and if the real spins do too, no such factor holds.", "The remaining notes are on the crystal's structure and ground state.", "The magnetic order is undecided, since the lowest states are too close to rank with confidence."]}, "run_times": {"this_property": ["r²SCAN+U single point, 8 runs (19 atoms, 36 k-points, spin-polarised): 32 to 49 s each on 4 vCPUs, summing to 5.6 min.", "r²SCAN+U single point, 15 runs (spin-polarised): from 16 s (19 atoms, 36 k-points) to 54 s (38 atoms, 24 k-points) on 16 vCPUs (AMD EPYC), summing to 10 min.", "UppASD, classical Heisenberg Monte Carlo temperature scan with the model's ground state (6 spins and 24 couplings per cell, supercells of some thousands of spins): 21 s on 16 vCPUs (AMD EPYC).", "Together these used 3.2 vCPU-hours."]}}